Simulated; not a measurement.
{"material": "Cu(001) on GaN(10−10) (wurtzite structure)", "family": "metal films on covalent crystals", "design": {"metal": "Cu(001)", "substrate": "GaN(10-10)"}, "interface": "Cu(001) on GaN(10−10) (wurtzite structure)", "metal_structure": "fcc", "model": "A clean film on a clean face, at 0 K. It is strained to a common cell with at least six of its atoms to a layer, and never to a smaller one or a multiple of that, even where the two lattices match, so it usually meets the face at many different sites. The work of adhesion is the work to part them, or twice the metal's surface energy if that is less. The contact angle follows from it by the Young–Dupré equation.", "method": "r²SCAN+rVV10 with PAW at 450 eV, in the DFT code. The learned potential PET-MAD searched for the face's reconstruction and the film's placing, and DFT relaxed the lowest that it found, with the ceramic's lower half held and the film's outer layers rigid. There is no dipole correction. Each material's crystal and surface energy, and an insulator's band edges, were calculated once beforehand, and aren't among this design's timed runs.", "check_against_measurements": {"summary": "This method failed its check. The work of adhesion was compared with published wetting, mostly read at second hand. Nearly all is of liquid drops, whose works were divided by 0.78, the median ratio of the liquids' measured tensions to the calculated surface energies. On 27 pairs, changes were 0.65 J/m² off, where 0.45 was allowed and predicting none gives 0.61, and the values were 0.7 J/m² too high on average, perhaps because the measured faces were oxidised. Changes of metal on one crystal were 0.44 off, against 0.70, and changes of crystal 0.92, against 0.36. The angle was not scored, and the height and the barrier are unchecked. Only six of the listed crystals were compared, and no film of Sb, Bi or a compound.", "properties": {}}, "work_of_adhesion_J_per_m2": 2.14, "work_to_part_J_per_m2": 2.14, "work_to_part_before_sides_relax_J_per_m2": 2.68, "work_to_part_by_PET_MAD_J_per_m2": 1.71, "given_back_as_sides_relax_J_per_m2": {"film": 0.12, "ceramic": 0.43}, "contact_angle_degrees": 87, "metal_surface_energy_J_per_m2": 2.02, "ceramic_surface_energy_mean_of_both_faces_J_per_m2": 2.07, "first_layer_above_highest_ceramic_atom_angstrom": 1.96, "first_layer_to_nearest_ceramic_atom": {"Cu–Ga": {"least_angstrom": 2.4, "mean_angstrom": 2.62, "film_atoms": 10, "film_atoms_near_the_least": 6, "near_means_within_angstrom": 0.35}, "Cu–N": {"least_angstrom": 1.97, "mean_angstrom": 2.63, "film_atoms": 10, "film_atoms_near_the_least": 5, "near_means_within_angstrom": 0.35}}, "in_the_top_angstrom_of_a_cell_of_the_bare_face": "2 N and 2 Ga", "area_angstrom2": 65.7, "film_principal_strains": [0.0272, 0.0092], "angle_as_laid_between_film_shortest_in_plane_bond_and_face_shortest_repeat_degrees": 0.0, "k_mesh": [5, 2, 1], "electron_barrier_with_HSE06_edges_eV": 1.47, "ceramic_HSE06_gap_on_its_mesh_eV": 3.25, "barrier_range_over_the_middle_atoms_eV": 0.42, "barrier_definition": "The bulk's HSE06 conduction edge, lined up on the electrostatic potential at the slab's middle atoms, less the slab's r²SCAN+rVV10 Fermi level. The range is the span of those atoms' line-ups. That span is between single sites of a thin, relaxed slab, and isn't the mean's error. In 173 test designs the innermost atoms alone moved the mean by at most about 0.25 eV.", "bulk_HSE06_and_r2SCAN_edges_seconds_on_16_CPUs": 12, "structure_relaxed_by_PET_MAD": {"cell_angstrom": [[0.0, 5.173, 0.0], [-12.705, 0.0, 0.0], [0.0, 0.0, 24.726]], "elements": ["Ga", "Ga", "Ga", "Ga", "N", "N", "N", "N", "Ga", "Ga", "Ga", "Ga", "N", "N", "N", "N", "Ga", "Ga", "Ga", "Ga", "N", "N", "N", "N", "Ga", "Ga", "Ga", "Ga", "N", "N", "N", "N", "Ga", "Ga", "Ga", "Ga", "N", "N", "N", "N", "Ga", "Ga", "Ga", "Ga", "N", "N", "N", "N", "Cu", "Cu", "Cu", "Cu", "Cu", "Cu", "Cu", "Cu", "Cu", "Cu", "Cu", "Cu", "Cu", "Cu", "Cu", "Cu", "Cu", "Cu", "Cu", "Cu", "Cu", "Cu", "Cu", "Cu", "Cu", "Cu", "Cu", "Cu", "Cu", "Cu", "Cu", "Cu", "Cu", "Cu", "Cu", "Cu", "Cu", "Cu", "Cu", "Cu"], "positions_angstrom": [[-9.53, 0.158, 5.717], [-6.354, 0.158, 5.717], [-3.177, 0.158, 5.717], [-0.001, 0.158, 5.717], [-9.53, 1.953, 5.5], [-6.354, 1.953, 5.5], [-3.178, 1.953, 5.5], [-0.002, 1.953, 5.5], [-7.942, 2.57, 6.298], [-4.766, 2.57, 6.298], [-1.59, 2.57, 6.298], [-11.118, 2.57, 6.298], [-7.942, 4.512, 6.34], [-4.765, 4.512, 6.34], [-1.589, 4.512, 6.34], [-11.118, 4.512, 6.34], [-7.941, 0.008, 8.232], [-4.764, 0.008, 8.232], [-1.588, 0.008, 8.232], [-11.117, 0.008, 8.232], [-7.941, 1.957, 8.232], [-4.764, 1.957, 8.232], [-1.588, 1.957, 8.232], [-11.117, 1.957, 8.232], [-9.525, 2.586, 9.111], [-6.355, 2.586, 9.112], [-3.178, 2.588, 9.106], [0.002, 2.588, 9.105], [-9.525, 4.538, 9.137], [-6.357, 4.539, 9.139], [-3.179, 4.536, 9.112], [0.001, 4.536, 9.11], [-9.525, 5.171, 11.015], [-6.36, 5.172, 11.018], [-3.181, 5.172, 10.984], [0.001, 5.172, 10.981], [-9.513, 1.939, 10.977], [-6.367, 1.939, 10.978], [-3.188, 1.939, 10.97], [0.009, 1.939, 10.969], [-7.939, 2.6, 11.889], [-4.782, 2.61, 11.841], [-1.588, 2.617, 11.805], [-11.099, 2.61, 11.836], [-7.943, 4.521, 11.959], [-4.759, 4.522, 11.87], [-1.59, 4.522, 11.821], [-11.127, 4.521, 11.86], [-14.27, 1.881, 14.12], [-11.756, 1.903, 14.077], [-9.217, 1.92, 13.975], [-6.62, 1.92, 13.968], [-16.783, 1.902, 14.073], [-14.271, 4.516, 13.801], [-11.628, 4.536, 13.806], [-9.121, 4.532, 13.824], [-6.695, 4.529, 13.825], [-16.905, 4.534, 13.808], [-15.544, 3.264, 15.674], [-12.994, 3.264, 15.675], [-10.444, 3.249, 15.663], [-7.914, 3.219, 15.659], [-5.387, 3.245, 15.663], [-15.552, 0.544, 15.691], [-12.985, 0.543, 15.691], [-10.437, 0.579, 15.677], [-7.914, 0.609, 15.668], [-5.394, 0.582, 15.677], [-14.269, 1.906, 17.446], [-11.728, 1.906, 17.446], [-9.187, 1.906, 17.446], [-6.646, 1.906, 17.446], [-16.81, 1.906, 17.446], [-14.269, 4.493, 17.446], [-11.728, 4.493, 17.446], [-9.187, 4.493, 17.446], [-6.646, 4.493, 17.446], [-16.81, 4.493, 17.446], [-15.539, 3.2, 19.226], [-12.998, 3.2, 19.226], [-10.457, 3.2, 19.226], [-7.916, 3.2, 19.226], [-5.375, 3.2, 19.226], [-15.539, 0.613, 19.226], [-12.998, 0.613, 19.226], [-10.457, 0.613, 19.226], [-7.916, 0.613, 19.226], [-5.375, 0.613, 19.226]]}, "structure_relaxed_by_DFT": {"cell_angstrom": [[0.0, 5.173, 0.0], [-12.705, 0.0, 0.0], [0.0, 0.0, 24.726]], "elements": ["Ga", "Ga", "Ga", "Ga", "N", "N", "N", "N", "Ga", "Ga", "Ga", "Ga", "N", "N", "N", "N", "Ga", "Ga", "Ga", "Ga", "N", "N", "N", "N", "Ga", "Ga", "Ga", "Ga", "N", "N", "N", "N", "Ga", "Ga", "Ga", "Ga", "N", "N", "N", "N", "Ga", "Ga", "Ga", "Ga", "N", "N", "N", "N", "Cu", "Cu", "Cu", "Cu", "Cu", "Cu", "Cu", "Cu", "Cu", "Cu", "Cu", "Cu", "Cu", "Cu", "Cu", "Cu", "Cu", "Cu", "Cu", "Cu", "Cu", "Cu", "Cu", "Cu", "Cu", "Cu", "Cu", "Cu", "Cu", "Cu", "Cu", "Cu", "Cu", "Cu", "Cu", "Cu", "Cu", "Cu", "Cu", "Cu"], "positions_angstrom": [[-9.53, 0.158, 5.717], [-6.354, 0.158, 5.717], [-3.177, 0.158, 5.717], [-0.001, 0.158, 5.717], [-9.53, 1.953, 5.5], [-6.354, 1.953, 5.5], [-3.178, 1.953, 5.5], [-0.002, 1.953, 5.5], [-7.942, 2.57, 6.298], [-4.766, 2.57, 6.298], [-1.59, 2.57, 6.298], [-11.118, 2.57, 6.298], [-7.942, 4.512, 6.34], [-4.765, 4.512, 6.34], [-1.589, 4.512, 6.34], [-11.118, 4.512, 6.34], [-7.941, 0.008, 8.232], [-4.764, 0.008, 8.232], [-1.588, 0.008, 8.232], [-11.117, 0.008, 8.232], [-7.941, 1.957, 8.232], [-4.764, 1.957, 8.232], [-1.588, 1.957, 8.232], [-11.117, 1.957, 8.232], [-9.525, 2.584, 9.115], [-6.355, 2.584, 9.115], [-3.178, 2.586, 9.109], [0.002, 2.586, 9.108], [-9.524, 4.535, 9.125], [-6.357, 4.534, 9.126], [-3.178, 4.533, 9.098], [0.001, 4.532, 9.097], [-9.519, 5.169, 11.0], [-6.36, 5.169, 11.0], [-3.177, 5.171, 10.97], [0.002, 5.171, 10.969], [-9.51, 1.933, 10.961], [-6.365, 1.932, 10.96], [-3.185, 1.933, 10.952], [0.012, 1.933, 10.951], [-7.937, 2.577, 11.917], [-4.782, 2.589, 11.857], [-1.587, 2.602, 11.812], [-11.096, 2.591, 11.851], [-7.939, 4.51, 11.935], [-4.757, 4.506, 11.822], [-1.587, 4.51, 11.786], [-11.123, 4.506, 11.817], [-14.27, 1.874, 14.094], [-11.744, 1.884, 14.058], [-9.209, 1.929, 13.97], [-6.628, 1.931, 13.964], [-16.796, 1.887, 14.053], [-14.277, 4.502, 13.754], [-11.606, 4.513, 13.751], [-9.117, 4.536, 13.778], [-6.715, 4.536, 13.781], [-16.941, 4.516, 13.751], [-15.548, 3.264, 15.622], [-12.994, 3.264, 15.622], [-10.45, 3.251, 15.626], [-7.918, 3.239, 15.627], [-5.386, 3.251, 15.626], [-15.556, 0.54, 15.636], [-12.988, 0.539, 15.637], [-10.437, 0.572, 15.632], [-7.917, 0.606, 15.627], [-5.399, 0.575, 15.631], [-14.27, 1.91, 17.372], [-11.729, 1.91, 17.372], [-9.188, 1.91, 17.372], [-6.647, 1.91, 17.372], [-16.811, 1.91, 17.372], [-14.27, 4.497, 17.372], [-11.729, 4.497, 17.372], [-9.188, 4.497, 17.372], [-6.647, 4.497, 17.372], [-16.811, 4.497, 17.372], [-15.54, 3.204, 19.152], [-12.999, 3.204, 19.152], [-10.458, 3.204, 19.152], [-7.917, 3.204, 19.152], [-5.376, 3.204, 19.152], [-15.54, 0.617, 19.152], [-12.999, 0.617, 19.152], [-10.458, 0.617, 19.152], [-7.917, 0.617, 19.152], [-5.376, 0.617, 19.152]]}, "run_times": ["search of a film's placings with PET-MAD (88 atoms): 71 s on 16 vCPUs (AMD EPYC).", "r²SCAN+rVV10 relaxation of a slab, 5 runs (40 to 88 atoms): 53 to 230 s each on 16 vCPUs (Intel Xeon).", "r²SCAN+rVV10 levels of a slab (88 atoms): 61 s on 16 vCPUs (Intel Xeon)."]}